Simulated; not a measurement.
{"formula": "Fe4InSb12", "space_group": "Im-3", "property": "Mössbauer parameters", "of": {"nucleus": "121Sb"}, "method": {"name": "r²SCAN", "program": "dft", "known_error": "In our tests its isomer shifts missed 16 measured ones by 0.5 mm/s on average, and its quadrupole couplings missed 83 measured ones of various elements, three of them Sb's, by 10% in the median."}, "notes": ["The parameters are for atoms at rest. Velocities are for the γ ray of 37.13 keV. The coupling is eQVzz, for the ground level's tabulated quadrupole moment Q of −543 mb (Stone, IAEA, INDC(NDS)-0833, 2021).", "The hyperfine field rests on the calculated magnetic order, leaves out its orbital and dipolar parts, and isn't given as a value. At Sb in Pd₂MnSb it was 15% too large (Phys. Rev. C 13, OSTI 7362589).", "The isomer shift is against InSb, from the density at the nucleus by a straight line that is fitted to the measured shifts of 16 sites. In our tests that line put InSb itself at +0.47 mm/s, and not at zero. How well it ranks similar crystals hasn't been tested.", "Spin–orbit coupling is left out, which can move the gradients at and beside In and Sb. In our tests it moved some heavy elements' by next to nothing, and Bi's in Bi₂Se₃ by over half.", "The gradients are those of the magnetic state, whose order, uneven filling of the orbitals or slight distortion can give a site a gradient or an asymmetry that the structure's symmetry forbids.", "The remaining notes are on the crystal's structure and ground state.", "r²SCAN puts the magnetic metals Cr, Fe and Co too low in energy beside many of their compounds, so one that has been made can seem unstable, most of all where that element is among its competing phases.", "r²SCAN can give a metal moments that are too large, or that the real one lacks, and can choose the wrong order."], "structure": {"cell": {"a": 9.246}, "sites": [["Fe", "8c", 0.25, 0.25, 0.25], ["In", "2a", 0, 0, 0], ["Sb", "24g", 0, 0.1583, 0.3383]], "relaxed_in": "r²SCAN", "starting_structure": "a calculated one from the Alexandria database"}, "values": {"sites": {"Sb": {"isomer_shift_mm_per_s": -0.86, "quadrupole_coupling_mm_per_s": 8.24, "Vzz_1e21_V_per_m2": -18.8, "asymmetry": 0.62, "Vzz_axis": "along ⟨100⟩", "contact_hyperfine_field_T": null}}}, "ground_state": {"method": "r²SCAN", "program": "dft", "energy_above_hull_meV_per_atom": 78, "magnetic_order": "antiferromagnetic"}, "notes_on_the_results": {"notes": ["At Sb the calculation gives a contact hyperfine field of zero.", "By Löwdin's projections, Sb's valence shell holds 1.72 s and 3.34 p electrons, of which the p orbital along the axis of Vzz holds 1.23 electrons, and the two across it 1.05 each on average. These counts move charge from anions to cations, so they compare only between sites with like neighbours, and to about 0.03 electron. In our tests an imbalance of under 0.2 electron followed the gradient poorly. In a few test crystals an s electron was worth about −19 mm/s of shift, and a p electron +1."]}, "run_times": {"this_property": ["r²SCAN single point with electric field gradients, 2 runs (34 atoms, spin-polarised): 43 s (5×5×5 k-mesh) and 72 s (128 k-points) on 16 vCPUs (AMD EPYC).", "r²SCAN single point (34 atoms, 108 k-points, spin-polarised): 87 s on 16 vCPUs (Intel Xeon).", "Together these used 54 vCPU-minutes."]}}